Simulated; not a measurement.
{"formula": "CuTiS2", "space_group": "R3m", "property": "plasma frequency and Fermi velocity", "method": {"name": "r²SCAN", "program": "The DFT code and BoltzTraP2 26.3.1", "known_error": "In our tests on 28 metals, its plasma frequencies missed the measured ones by 13% in the median and were mostly too high, most of all in the magnets Fe and FeSn, at 1.7 and 2.6 times the measured."}, "notes": ["BoltzTraP2 interpolated the bands from 319 irreducible k-points. The sums over the Fermi surface are at 300 K, without spin–orbit coupling. The plasma frequency is Drude's, unscreened. All electrons are taken to have one mean free path λ, which isn't calculated. Correlations that make electrons heavier are left out.", "These are the figures of the magnetic order that is given, and can change much with that order.", "The remaining notes are on the crystal's structure and ground state.", "Without a U, r²SCAN can turn an insulating sulfide or selenide with moments into a metal, as r²SCAN did GaV₄S₈ in our tests, though most such metals had no gap in HSE06 either.", "r²SCAN can give a metal moments that are too large, or that the real one lacks, and can choose the wrong order."], "structure": {"cell": {"a": 3.416, "c": 19.369}, "sites": [["Cu", "3a", 0, 0, 0], ["Ti", "3a", 0, 0, 0.1452], ["S", "3a", 0, 0, 0.7311], ["S", "3a", 0, 0, 0.887]], "relaxed_in": "r²SCAN", "starting_structure": "a calculated one from the Alexandria database"}, "values": {"plasma_frequency_eV": 1.6, "rms_fermi_velocity_1e5_m_per_s": 2.38, "resistivity_times_mean_free_path_1e-16_ohm_m2": 51.4, "lowest_plasma_frequency_eV": 1.34, "highest_plasma_frequency_eV": 1.72, "resistivity_times_mean_free_path_along_best_axis_1e-16_ohm_m2": 40.7, "resistivity_times_mean_free_path_along_worst_axis_1e-16_ohm_m2": 108, "spin_polarisation_of_current_percent": 20}, "ground_state": {"method": "r²SCAN", "program": "dft", "energy_above_hull_meV_per_atom": 86, "magnetic_order": "ferromagnetic"}, "notes_on_the_results": {"notes": ["The plasma frequency is 1.72 eV in the ab plane and 1.34 along c, with a root mean square of 1.60.", "The resistivity times λ is 40.7 × 10⁻¹⁶ Ω m² in the ab plane and 108 along c, with a harmonic mean of 51.4.", "The mean plasma frequency is 1.24 eV for the majority spin and 1.01 eV for the minority spin, which add in squares. In these sums the two spins have 0.06 and 0.23 states per eV and atom, with root-mean-square velocities of 4.12 and 1.68 × 10⁵ m/s. With one relaxation time, the current's spin polarisation is 20%, in favour of the majority spin."]}, "run_times": {"this_property": ["r²SCAN single point with band energies, 3 runs (4 atoms, 3,200 k-points, spin-polarised): from 11 s (bands at 320 k-points) to 20 s (bands at 319 k-points) on 16 vCPUs (AMD EPYC), summing to 45 s.", "BoltzTraP2, band interpolation and Boltzmann transport, 2 runs (4 atoms, 2 bands): 2 s (132 irreducible k-points) and 2 s (319 irreducible k-points) on 4 vCPUs (AMD EPYC).", "Together these used 12 vCPU-minutes."]}}